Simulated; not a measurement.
{"formula": "Sr5SeS4", "space_group": "C2/m", "property": "point defect", "of": {"defect": "S on Se's site"}, "method": {"name": "HSE06 supercell at one k-point, with the atoms held where r²SCAN+rVV10 left them after a search in PBEsol, and corrected for its size", "program": "VASP 6.6.1, with our DFT code for the band gap and the permittivities, and pydefect 0.10.1 for the correction", "known_error": "This sort of defect wasn't checked systematically, but donors' levels deeper than 0.1 eV were 0.3 eV from measured ones on average, and anion vacancies' 0.5 eV; it binds localised holes less deeply than our study in r²SCAN, by up to 2 eV in the widest gaps."}, "notes": ["Charges from +2 to −2 were calculated, in a supercell of 50 atoms whose images lie 10.5 Å apart. There, at one mean-value k-point, away from Γ, VASP relaxed 17 defect structures with PBEsol, and then, with r²SCAN+rVV10, the best at each charge that the defect held. A relaxation stops, often at its first step in the second functional, once it is predicted to gain under 4 meV more in the first or 8 meV in the second, and that gain is counted. One that runs out of steps may have up to 50 meV left. The size correction (after Kumagai and Oba) uses a static permittivity of 10.3.", "An electron that might trap itself beside it wasn't sought. Only the nearest neighbours are listed, so longer bonds may be left out.", "The remaining notes are on the crystal's structure and ground state.", "The gap in r²SCAN+rVV10 is typically 20 to 30% too narrow, by our tests."], "caution": "Some of these results are doubtful; see the notes after them.", "values": {"host_band_gap_eV": 3.29, "stable_charges": [0], "transition_levels": []}, "structure": {"cell": {"a": 14.216, "b": 4.285, "c": 10.502, "beta": 119.5}, "sites": [["Sr", "2a", 0, 0, 0], ["Sr", "4i", 0.2019, 0, 0.8045], ["Sr", "4i", 0.3969, 0, 0.6034], ["Se", "2c", 0, 0, 0.5], ["S", "4i", 0.2007, 0, 0.2981], ["S", "4i", 0.4008, 0, 0.0996]], "relaxed_in": "r²SCAN+rVV10", "starting_structure": "a calculated one from the Alexandria database"}, "ground_state": {"method": "r²SCAN+rVV10", "program": "our DFT code", "energy_above_hull_meV_per_atom": 5, "magnetic_order": "none"}, "notes_on_the_results": {"notes": ["VASP then ran HSE06 on two of the defect's structures and on the perfect cell, with the atoms held. Those are the states that were stable in r²SCAN or might become so, and the hybrid hasn't tested any other charge. The valence-band top is the perfect cell's highest level, moved by r²SCAN's step from its k-point to the true top, and the gap of 3.3 eV is HSE06's by our DFT code.", "The defect is neutral at every Fermi level, with no level found in the gap. No positive state was found to be stable in the gap. No negative state was found to be stable in the gap.", "Counting from the valence-band top, the study from r²SCAN+rVV10's energies, in the same gap, has (+1/0) at 0.00 eV. That study's energy at a charge of +1 isn't plain r²SCAN's, whose self-interaction tends to spread a carrier. The trapped hole's energy is taken from its orbital, as calculated in the same structure without that carrier.", "At a charge of 0, it has 6 Sr at 3.03 Å, where Se had 6 Sr at 3.08 Å.", "In HSE06 some of the charge is in a band at a charge of +1, so that state is left out.", "HSE06 often makes so wide a gap too narrow, by a few tenths of an eV or, in the widest, by over 2 eV, so levels may lie further from one edge or both than is given, and one just inside the true gap may be missed."]}, "run_times": {"this_property": ["Our DFT code, r²SCAN single point, 2 runs (10 atoms): 6 s (36 k-points) and 16 s (144 k-points) on 4 vCPUs (AMD EPYC).", "Our DFT code, r²SCAN single point with band energies (10 atoms, 36 k-points, bands at 86 k-points): 8 s on 16 vCPUs (AMD EPYC).", "Our DFT code, r²SCAN single point with band energies (10 atoms, 36 k-points, bands at 33 k-points): 13 s on 4 vCPUs (AMD EPYC).", "Our DFT code, HSE06 single point with band energies (10 atoms, 36 k-points, bands at 1 k-point): 43 s on 16 vCPUs (Intel Xeon).", "Our DFT code, r²SCAN single point with band energies (10 atoms, 81 k-points, bands at 4 k-points): 12 s on 4 vCPUs (Intel Xeon).", "Our DFT code, r²SCAN DFPT Γ-point phonons, permittivity and Born charges with their ground state (10 atoms, 36 k-points, further k-points of its own for the field's response): 22 s on 16 vCPUs (Intel Xeon).", "pydefect, finite-size charge corrections, 21 runs: 2 to 3 s each on 4 vCPUs (AMD EPYC), summing to 51 s.", "Its runs, timed or not, include those on the perfect crystal, and the semilocal search for the defect's structures."]}}